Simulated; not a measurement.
{"formula": "TaVI6", "space_group": "P-31m", "property": "relaxed structure and formation energy", "method": {"name": "r²SCAN+U+rVV10 (U = 1 eV on V)", "program": "our DFT code", "known_error": "On oxides and halides with a U in our tests, it missed measured formation enthalpies by 0.03 eV per atom and volumes by 2% on average. Its competing phases and elements may have used any of our builds. Put on one zero, their energies agreed within 0.13 meV per atom in nine of ten, but about one magnetic run in fifty ended in another state."}, "notes": ["A learned potential took the relaxation's first steps, and DFT finished it. No distortion of lower symmetry was looked for, except any that an order of spins or orbitals brings, so the crystal may be unstable against one.", "The values with spin–orbit coupling rest on a further run, with no atom moved and the spins started along c. All the others leave it out. In our tests on six compounds, our DFT code and VASP differed by 0.01 eV per atom on average in the coupling's effect on the formation energy.", "The hull is built from a list of measured and predicted phases of these elements, in the same method. Most of those were relaxed by a learned potential and then loosely by DFT, which in a few left the potential's cell as it was.", "The energies of the metals with a U, and of O₂, F₂ and Cl₂, each have a shift that is fitted to measured formation enthalpies.", "The formation energy is relative to bcc Ta, V's fitted energy and solid I₂.", "Our list of phases has no other structure of this formula, so none was compared.", "Its two gaps alone don't show whether spin–orbit coupling has inverted the bands.", "The magnetic orders were compared without spin–orbit coupling, which is strong on Ta, and can change which is lowest.", "r²SCAN+U+rVV10 can choose the wrong magnetic order, or give one to a crystal that really has none."], "caution": "Some of these results are doubtful; see the notes after them.", "structure": {"cell": {"a": 7.143, "c": 6.531}, "sites": [["Ta", "1a", 0, 0, 0], ["V", "1b", 0, 0, 0.5], ["I", "6k", 0.3201, 0, 0.2449]], "relaxed_in": "r²SCAN+U+rVV10 (U = 1 eV on V)", "before_relaxation": {"source": "a calculated one, made by putting other elements into a structure from the Materials Project or the Crystallography Open Database and relaxing it with the learned potential PET-OMat", "space_group": "P-31m", "cell": {"a": 7.673, "c": 6.548}, "sites": [["Ta", "1a", 0, 0, 0], ["V", "1b", 0, 0, 0.5], ["I", "6k", 0.2953, 0, 0.2508]]}}, "values": {"formation_energy_eV_per_atom": -0.593, "energy_above_hull_meV_per_atom": 30, "band_gap_eV": 0.15, "gap_is_direct": false, "least_direct_gap_eV": 0.18, "density_g_per_cm3": 5.72, "volume_Å3_per_atom": 36.07, "magnetic_order": "ferrimagnetic", "kind_of_order_is_decided_in_this_method": false, "net_moment_μB_per_formula_unit": 2.0, "formation_energy_with_spin_orbit_eV_per_atom": -0.58, "band_gap_with_spin_orbit_eV": 0.08, "dimensions_of_bonding": 1, "is_polar": false, "nearest_neighbours_Å": {"Ta–I": 2.79, "V–I": 2.83}, "neighbours": {"Ta": "6 I at 2.79 Å and 2 V at 3.27 Å [TaI₆ octahedron]", "V": "6 I at 2.83 Å and 2 Ta at 3.27 Å [VI₆ octahedron]", "I": "1 Ta at 2.79 Å and 1 V at 2.83 Å (Ta–I–V 71°)"}, "lowest_mixture_of_other_formulas": [{"formula": "TaI5", "space_group": "Pnma", "share_of_atoms": 0.469, "formation_energy_eV_per_atom": -0.528, "structure_is_from": "the Materials Project"}, {"formula": "VI2", "space_group": "P-3m1", "share_of_atoms": 0.375, "formation_energy_eV_per_atom": -0.774, "structure_is_from": "the Materials Project"}, {"formula": "Ta3I7", "space_group": "Cmce", "share_of_atoms": 0.156, "formation_energy_eV_per_atom": -0.549, "structure_is_from": "the Materials Project"}], "energy_above_that_mixture_meV_per_atom": 30}, "notes_on_the_results": {"notes": ["Through its 6 I, Ta shares faces with 2 V. Through its 6 I, V shares faces with 2 Ta.", "The strongest bonds, judged by their lengths, form chains, and the shortest contact between those is I–I at 4.10 Å.", "The magnetic order is undecided, since the lowest states are too close to rank with confidence.", "Occupations of the d shells' natural orbitals, out of 1 for each spin, with U = 1 eV on V: V, majority 0.99 × 2, 0.89, 0.21 × 2 and minority 0.15 × 2, 0.10, 0.03 × 2.", "The electrons with a U may settle in several states, and this is the lowest that a search found in this cell.", "The band gap is indirect, from a point near k = (0.33, 0.33, 0.47) to a point near k = (0.5, 0, 0.38). Both edges of the gap belong to the minority spin. The least direct gap within one spin lies at a point near k = (0.35, 0.28, 0.47). Here k is in the reciprocal axes of the conventional cell.", "The crystal has moments on Ta, which has no U, and in our tests on such compounds so narrow a gap in r²SCAN+U+rVV10 was typically a seventh of HSE06's."]}, "run_times": {"relaxation_and_ground_state": ["Our DFT code, r²SCAN+U+rVV10 single point, 5 runs (8 atoms): from 53 s (4×4×4 k-mesh, light settings) to 6.3 min (80 k-points, spin-polarised, light settings) on 4 vCPUs (Intel Xeon), summing to 14 min.", "Our DFT code, r²SCAN+U+rVV10 search for the lowest filling of the orbitals, 2 runs (8 atoms, 12 k-points, spin-polarised, light settings): 25 to 26 s each on 4 vCPUs (Intel Xeon).", "Our DFT code, r²SCAN+U+rVV10 single point, 7 runs (spin-polarised): from 16 s (8 atoms, 3×3×3 k-mesh, light settings) to 53 s (16 atoms, 32 k-points, light settings) on 4 vCPUs (Intel Xeon), summing to 3.8 min.", "Our DFT code, r²SCAN+U+rVV10 single point, 11 runs (spin-polarised): from 11 s (16 atoms, 40 k-points, light settings) to 71 s (32 atoms, 16 k-points, light settings) on 16 vCPUs (Intel Xeon), summing to 4.9 min.", "Our DFT code, r²SCAN+U+rVV10 relaxation, 7 runs (spin-polarised): from 7 s (8 atoms, 80 k-points, 2 steps) to 45 s (16 atoms, 96 k-points, 2 steps) on 16 vCPUs, summing to 2.3 min.", "Our DFT code, r²SCAN+U+rVV10 single point with band energies, 3 runs (8 atoms, 192 k-points, spin-polarised): from 14 s (bands at 25 k-points) to 21 s (bands at 65 k-points) on 16 vCPUs (Intel Xeon), summing to 52 s.", "Our DFT code, r²SCAN+U+rVV10 single point with band energies (8 atoms, 4×4×4 k-mesh, bands at 15 k-points, spin-polarised): 45 s on 4 vCPUs (Intel Xeon).", "Our DFT code, r²SCAN+U+rVV10+SOC single point with band energies, 2 runs (8 atoms, 4×4×4 k-mesh): 27 s (bands at 15 k-points) and 27 s (with a search for the band edges over many further k-points) on 16 vCPUs (Intel Xeon).", "Together these used 3.7 vCPU-hours."]}}